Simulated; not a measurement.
{"formula": "CaFeGa4", "space_group": "Pmma", "property": "altermagnetism and spin splitting", "method": {"name": "r²SCAN", "program": "dft", "known_error": "Its classing of a given order agreed with a second analysis for all 137 antiferromagnets in our tests, so it is as sure as the calculated order and structure."}, "notes": ["The remaining notes are on the crystal's structure and ground state.", "r²SCAN puts the magnetic metals Cr, Fe and Co too low in energy beside many of their compounds, so one that has been made can seem unstable, most of all where that element is among its competing phases.", "r²SCAN can give a metal moments that are too large, or that the real one lacks, and can choose the wrong order."], "structure": {"cell": {"a": 7.768, "b": 3.87, "c": 6.98}, "sites": [["Ca", "2e", 0.25, 0, 0.3819], ["Fe", "2e", 0.25, 0, 0.8141], ["Ga", "2a", 0, 0, 0], ["Ga", "2f", 0.25, 0.5, 0.0553], ["Ga", "4j", 0.0669, 0.5, 0.6921]], "relaxed_in": "r²SCAN", "starting_structure": "a calculated one from the Alexandria database"}, "values": {"is_altermagnet": false, "largest_spin_moment_within_a_sphere_μB": 1.8}, "ground_state": {"method": "r²SCAN", "program": "dft", "energy_above_hull_meV_per_atom": 97, "magnetic_order": "antiferromagnetic"}, "notes_on_the_results": {"notes": ["In the calculated order, spins are parallel out to 3.87 Å, and opposed in all of the Fe–Fe pairs at 4.67 Å and in none at 5.86 Å. The real crystal's pattern can be another.", "It isn't an altermagnet, since a translation takes one spin's atoms to the other's, which makes the two spins' bands the same at every k-point. None of the orders that were searched is one."]}}